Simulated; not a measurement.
{"formula": "Bi3SCl7", "space_group": "P3m1", "property": "orbital make-up of the electronic states", "method": {"name": "r²SCAN+rVV10, with Löwdin's projections of the states", "program": "our DFT code", "known_error": "In our tests on 61 crystals, our DFT code and VASP agreed within 0.05 eV on a centre and 1 point on a share nine times in ten, but another choice of orbitals often changes a share by 10 to 60% of itself, and typically moves a centre by 0.1 eV, or by 0.3 for an early metal's d and 0.7 for a metal's p."}, "notes": ["Our DFT code projects the states on free atoms' orbitals, made orthogonal by Löwdin's method, and our own script averages over energy, so counts and shares are approximate.", "A shell's centre is the mean energy of the middle 80% of its filled states, over all its element's atoms, and its marks are the means around their 10% and 90% points. Its count includes its share of the bonds, so a formally empty shell has one too.", "Energies are from the valence-band top, and states are counted down to −17 eV. A shell may have gaps between its marks, so its centre is a mean and needn't be a level. Weight in a distant band can pull a mark far out, and the centre too.", "The shares of the highest filled and the lowest empty state are means over any states that are degenerate with them. Those within 0.3 eV can differ, since a flatter band nearby can outweigh that state.", "The rest of the states lies in shells that aren't named, such as most elements' outer s, or in no orbital, as between the atoms.", "These states are calculated without spin–orbit coupling, which would split Bi 6p.", "The remaining notes are on the crystal's structure and ground state.", "Without spin–orbit coupling, the gap in r²SCAN+rVV10 of a compound of Pb, Bi or Po can be far wider than the real one, as it is in PbTe and Bi₂Te₃.", "With spin–orbit coupling a gap in r²SCAN+rVV10 is usually too narrow, so it needn't be nearer the real one than the gap without."], "values": {"filled_shells": {"Bi 6s": {"electrons_per_atom": 2.0, "centre_eV": -9.01, "lower_mark_eV": -12.9, "upper_mark_eV": -1.7}, "Bi 6p": {"electrons_per_atom": 1.9, "centre_eV": null, "lower_mark_eV": null, "upper_mark_eV": -2.0}, "S 3p": {"electrons_per_atom": 4.6, "centre_eV": -1.38, "lower_mark_eV": -4.4, "upper_mark_eV": -0.1}, "Cl 3p": {"electrons_per_atom": 5.4, "centre_eV": -1.9, "lower_mark_eV": -3.6, "upper_mark_eV": -0.7}}, "shares_within_0.3_eV_of_the_valence_band_top_percent": {"Cl 3p": 56, "S 3p": 28, "Bi 6s": 13, "Bi 6p": 3, "the rest": 1}, "shares_within_0.3_eV_of_the_conduction_band_bottom_percent": {"Bi 6p": 72, "Cl 3p": 10, "S 3p": 3, "the rest": 14}, "shares_of_the_highest_filled_state_percent": {"Cl 3p": 54, "S 3p": 30, "Bi 6s": 14, "Bi 6p": 2, "the rest": 1}, "shares_of_the_lowest_empty_state_percent": {"Bi 6p": 72, "Cl 3p": 10, "S 3p": 1, "the rest": 16}}, "structure": {"cell": {"a": 7.978, "c": 5.975}, "sites": [["Bi", "3d", 0.1621, 0.8379, 0], ["S", "1a", 0, 0, 0.2503], ["Cl", "1b", "1/3", "2/3", 0.7167], ["Cl", "3d", 0.4981, 0.5019, 0.2451], ["Cl", "3d", 0.8371, 0.1629, 0.7396]], "relaxed_in": "r²SCAN+rVV10", "starting_structure": "a calculated one from the Alexandria database"}, "ground_state": {"method": "r²SCAN+rVV10", "program": "our DFT code", "energy_above_hull_meV_per_atom": 43, "magnetic_order": "none"}, "notes_on_the_results": {"notes": ["Part of Bi 6p lies far down, among the s bands, which pull its lower mark down to −13.9 eV, and can pull its centre too, which comes out at −4.37 eV, so neither is given as a value."]}, "run_times": {"this_property": ["Our DFT code, r²SCAN+rVV10 single point with density of states (11 atoms, 80 k-points, 640-point k-mesh for the density of states): 22 s on 16 vCPUs (AMD EPYC)."]}}